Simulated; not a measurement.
{"formula": "ZrO2", "space_group": "P4_2/nmc", "property": "a dopant's or impurity's charge states, levels and formation energy", "of": {"defect": "La on Zr's site"}, "series": ["Guests on Zr's site in ZrO2 (P4_2/nmc)", "La on Zr's site in different crystals"], "results": {"r²SCAN": {"method": {"name": "r²SCAN supercell at one k-point, searched from several starting structures in PBEsol, corrected for its size, and set against HSE06's band edges, with the energies of the states that are stable or nearly so from a larger supercell of 144 atoms", "program": "VASP 6.6.1 for the supercells and the alignment of the band edges, and our DFT code for the host's permittivities, gap in HSE06 and competing phases, with our own scripts for the search, the relaxations and the size correction", "known_error": "As it's run here, 23 levels of single acceptors were 0.20 eV from measured ones on average, or 48% of their mean depth, and mostly too deep. It gave no value for 1 more, which may be the harder ones. The tests of the method as it's run here weren't blind: the calculation, and our rules for which values count, were refined after results on those cases had been seen, though nothing was fitted to them. With earlier builds and no larger supercell, a blind test missed our pass mark on 15 acceptors, whose depths were 0.20 eV from measured ones on average (75% of the mean depth), and mostly too large. Formation energies were checked only for 8 interstitial 3d metals in Si, and were 0.43 eV (16%) from measured ones on average, and mostly too low.", "formation_energies": "They are VASP's, all raised by 0.04 eV, which is our DFT code's difference from it on single points at a charge of −1, each with its own elements. That is because VASP's PAW files here are lighter."}, "values": {"host_band_gap_in_HSE06_eV": 5.71, "stable_charges": [1, -1], "transition_levels": [{"charges": "+1/-1", "above_valence_band_eV": 1.34, "below_conduction_band_eV": 4.37}], "formation_energy_with_fermi_level_at_valence_band_top_eV": {"+1": 1.02, "-1": 3.69}, "formation_energy_with_fermi_level_in_mid_gap_eV": 0.84, "growth_for_these_energies": {"favours_the_defect": "most", "chemical_potentials_from_elements_at_0_K_eV": {"La": -8.09, "Zr": -8.96}, "in_equilibrium_with": ["O₂ gas at 1000 K and 1 bar", "solid La₂Zr₂O₇ from the Materials Project"]}, "further_charges_may_be_stable": true}, "bader_charges": {"method": "Bader's partition of r²SCAN's density in our DFT code, on VASP's structures and spins, in units of e. They are usually much smaller than formal charges.", "by_the_cell's_charge": {"+1": {"guest": 2.16, "atom_that_it_replaces": 2.7, "nearest_neighbours": [{"element": "O", "count": 8, "mean_charge": -1.28, "in_the_perfect_crystal": -1.35}]}, "−1": {"guest": 2.13, "atom_that_it_replaces": 2.7, "nearest_neighbours": [{"element": "O", "count": 8, "mean_charge": -1.36, "in_the_perfect_crystal": -1.35}]}}}, "second_code": {"method": "Our DFT code repeated the stable states in r²SCAN as single points on VASP's structures and spins, with its own PAW files and its own energies of the elements. It then searched each for a lower electronic state, with the spin free and the atoms held. The structures, the band edges, any change in a larger supercell and any hydrogen-like estimate are taken from the first calculation, so those aren't checked.", "levels_above_valence_band": {"(+1/−1)": {"VASP_eV": 1.34, "dft_eV": 1.36, "difference_as_percent_of_the_gap": 0.4}}, "formation_energy_from_the_elements_in_mid_gap": {"VASP_eV": 1.68, "dft_eV": 1.72, "difference_as_percent": 2.1}, "search_by_charge": {"+1": "It found no state more than 0.05 eV lower.", "−1": "It found no state more than 0.05 eV lower."}}}, "HSE06": {"method": {"name": "HSE06 supercell at one k-point, with the atoms relaxed from where r²SCAN left them after a search in PBEsol, and corrected for its size, with r²SCAN's changes of energy in a larger supercell of 144 atoms", "program": "Our DFT code, after the semilocal runs in VASP 6.6.1, with our own scripts for the search, the relaxations and the size correction", "known_error": "As it's run here, 22 levels of single acceptors were 0.12 eV from measured ones on average, or 29% of their mean depth. It gave no value for 2 more, which may be the harder ones. The tests of the method as it's run here weren't blind: the calculation, and our rules for which values count, were refined after results on those cases had been seen, though nothing was fitted to them."}, "values": {"host_band_gap_eV": 5.71, "stable_charges": [1, -1], "transition_levels": [{"charges": "+1/-1", "above_valence_band_eV": 1.48, "below_conduction_band_eV": 4.23}], "further_charges_may_be_stable": true}}, "DD-RSH-CAM": {"method": {"name": "DD-RSH-CAM supercell at one k-point, with the atoms relaxed from where r²SCAN left them after a search in PBEsol, and corrected for its size, with r²SCAN's changes of energy in a larger supercell of 144 atoms", "program": "Our DFT code, after the semilocal runs in VASP 6.6.1, with our own scripts for the search, the relaxations and the size correction", "known_error": "As it's run here, 20 levels of single acceptors were 0.53 eV from measured ones on average, or 122% of their mean depth, and mostly too deep. We count that as a miss. It gave no value for 4 more, which may be the harder ones. The tests of the method as it's run here weren't blind: the calculation, and our rules for which values count, were refined after results on those cases had been seen, though nothing was fitted to them."}, "values": {"host_band_gap_eV": 6.64, "stable_charges": [1, -1], "transition_levels": [{"charges": "+1/-1", "above_valence_band_eV": 2.12, "below_conduction_band_eV": 4.52}], "further_charges_may_be_stable": true}}}, "formation_energy_from_the_elements_in_mid_gap": {"about": "The guest comes from its element at 0 K, and any atom that it replaces returns to its own, so no compound limits their chemical potentials. The Fermi level is in the middle of HSE06's gap, and each method has its own lowest charge there. The elements have r²SCAN's structures and magnetic orders in each method, but for weak moments and moves worth under 0.05 eV, and any change that r²SCAN found in a larger supercell is added in each. Unless it's noted otherwise, the r²SCAN and rev-vdW-DF2 values are VASP's, shifted by our DFT code's difference from it on single points in r²SCAN. The HSE06 value comes from the same code and supercells as its levels, with no dispersion forces. The rev-vdW-DF2 value comes from single points in VASP on r²SCAN's structures and spins, at each charge within 0.5 eV of the lowest in r²SCAN. HSE06's and rev-vdW-DF2's formation energies haven't been checked against measurements. HSE06's value rests on elemental La and Zr, and a hybrid is poorly suited to a metal with partly filled d bands.", "r²SCAN": {"program": "VASP, shifted towards our DFT code", "charge": -1, "energy_eV": 1.72}, "HSE06": {"program": "our DFT code", "charge": -1, "energy_eV": 1.6, "by_charge_with_fermi_level_at_valence_band_top_eV": {"+1": 1.49, "−1": 4.45}}, "rev-vdW-DF2": {"program": "VASP, shifted towards our DFT code", "charge": -1, "energy_eV": 1.47}, "agreement": {"on_the_sign": "they agree", "spread_eV": 0.25, "spread_as_percent_of_the_mean_size": 16}}, "explaining_quantities": {"about": "These are for the first supercell, and the charges that came out stable, except those whose energy is only an estimate. Each functional relaxes from the last one's structure, and stops once it's predicted to gain under 8 meV more (16 in r²SCAN, after its first step), so distances may be a few hundredths of an Å off its own minimum, or still the last one's. One k-point can split bonds that should be equal, by as much as 6% for a soft centre in a narrow gap, and so a splitting of that size doesn't show a real distortion. A guest's move off its site may be false too. Orbitals are Kohn–Sham ones at the supercell's one k-point, which misses the band edges, and count from that functional's own valence-band top with no correction for the cell's charge, so they aren't transition levels. The nearest atoms needn't all be bonded.", "host_band_edges_on_r²SCAN's_structure_with_the_mean_potentials_aligned": {"r²SCAN": {"valence_band_top_eV": 0.0, "conduction_band_bottom_eV": 4.59}, "HSE06": {"valence_band_top_eV": -0.72, "conduction_band_bottom_eV": 4.99}}, "host_static_permittivity_in_r²SCAN_principal_values": [18.0, 76.2, 76.2], "r²SCAN": {"moments_and_shares": "within VASP's atomic spheres", "nearest_atoms_of_the_replaced_atom_Å": {"O": [2.08, 2.08, 2.08, 2.08, 2.39, 2.39, 2.39, 2.39]}, "by_charge": {"+1": {"nearest_atoms_Å": {"O": [2.34, 2.34, 2.37, 2.44, 2.47, 2.5, 2.51]}, "guest_off_its_site_Å": 0.07, "largest_move_of_a_host_atom_Å": 1.06, "the_cell's_moment_μB": 0, "highest_filled_orbital": {"eV": 0.02, "percent_on_the_guest": 1}, "lowest_empty_orbital": {"eV": 4.1, "percent_on_the_guest": 4}}, "-1": {"no_atom_moved_in_this_functional": true, "nearest_atoms_Å": {"O": [2.33, 2.33, 2.33, 2.33, 2.47, 2.47, 2.48, 2.48]}, "guest_off_its_site_Å": 0.0, "largest_move_of_a_host_atom_Å": 0.25, "the_cell's_moment_μB": 0, "highest_filled_orbital": {"eV": -0.05, "percent_on_the_guest": 1}, "lowest_empty_orbital": {"eV": 4.76, "percent_on_the_guest": 1}}}}, "HSE06": {"moments_and_shares": "Hirshfeld's and Voronoi's, in our DFT code", "nearest_atoms_of_the_replaced_atom_Å": {"O": [2.07, 2.07, 2.07, 2.07, 2.4, 2.4, 2.4, 2.4]}, "by_charge": {"+1": {"nearest_atoms_Å": {"O": [2.34, 2.34, 2.38, 2.44, 2.48, 2.5, 2.51]}, "guest_off_its_site_Å": 0.06, "largest_move_of_a_host_atom_Å": 1.07, "the_cell's_moment_μB": 0, "highest_filled_orbital": {"eV": 0.0, "percent_on_the_guest": 1}, "lowest_empty_orbital": {"eV": 5.63, "percent_on_the_guest": 2}}, "-1": {"nearest_atoms_Å": {"O": [2.33, 2.34, 2.34, 2.34, 2.48, 2.49, 2.49, 2.49]}, "guest_off_its_site_Å": 0.0, "largest_move_of_a_host_atom_Å": 0.27, "the_cell's_moment_μB": 0, "highest_filled_orbital": {"eV": -0.07, "percent_on_the_guest": 0}, "lowest_empty_orbital": {"eV": 5.89, "percent_on_the_guest": 1}}}}, "DD-RSH-CAM": {"moments_and_shares": "Hirshfeld's and Voronoi's, in our DFT code", "nearest_atoms_of_the_replaced_atom_Å": {"O": [2.06, 2.06, 2.06, 2.06, 2.41, 2.41, 2.41, 2.41]}, "by_charge": {"+1": {"nearest_atoms_Å": {"O": [2.32, 2.34, 2.35, 2.39, 2.45, 2.48, 2.5, 2.52]}, "guest_off_its_site_Å": 0.06, "largest_move_of_a_host_atom_Å": 1.07, "the_cell's_moment_μB": 0, "highest_filled_orbital": {"eV": -0.02, "percent_on_the_guest": 1}, "lowest_empty_orbital": {"eV": 6.68, "percent_on_the_guest": 2}}, "-1": {"nearest_atoms_Å": {"O": [2.33, 2.34, 2.34, 2.34, 2.49, 2.49, 2.49, 2.49]}, "guest_off_its_site_Å": 0.0, "largest_move_of_a_host_atom_Å": 0.28, "the_cell's_moment_μB": 0, "highest_filled_orbital": {"eV": -0.08, "percent_on_the_guest": 0}, "lowest_empty_orbital": {"eV": 6.83, "percent_on_the_guest": 1}}}}}, "structure": {"host": {"relaxed_in": "r²SCAN", "relaxed_by": "our DFT code", "origin_choice": 2, "cell": {"a": 3.601, "c": 5.227}, "sites": [["Zr", "2a", 0.75, 0.25, 0.75], ["O", "4d", 0.25, 0.25, 0.0532]], "starting_structure": "a calculated one from the Materials Project"}, "defect_in_r²SCAN": {"supercell_vectors_Å": [[3.601, 7.202, -5.227], [3.601, 7.202, 5.227], [7.202, -3.601, -5.227]], "the_16_nearest_atoms_from_the_guest_by_charge_Å": {"+1": [["O", -0.07, 1.99, 1.18], ["O", 1.97, 0.03, -1.26], ["O", -0.09, -2.01, 1.19], ["O", -2.04, -0.06, -1.19], ["O", 1.91, -0.07, 1.53], ["O", -0.02, -1.88, -1.6], ["O", -0.01, 1.93, -1.58], ["O", -1.95, 0.05, 1.58], ["O", -2.08, 0.0, -2.66], ["Zr", 1.74, 1.73, 2.6], ["Zr", 1.77, -1.66, -2.65], ["Zr", -0.05, -3.6, -0.07], ["Zr", 3.6, -0.03, 0.0], ["Zr", -0.01, 3.65, -0.04], ["Zr", -1.83, -1.79, 2.62], ["Zr", 1.8, -1.88, 2.6]], "-1": [["O", 0.0, 1.99, 1.2], ["O", -1.99, 0.0, -1.2], ["O", 1.99, 0.0, -1.2], ["O", 0.0, -1.99, 1.2], ["O", 0.01, 1.89, -1.6], ["O", 1.89, -0.01, 1.6], ["O", -0.01, -1.89, -1.6], ["O", -1.89, 0.0, 1.6], ["Zr", 0.01, 3.62, -0.03], ["Zr", -0.01, -3.62, -0.03], ["Zr", -3.62, 0.01, 0.04], ["Zr", 3.62, -0.01, 0.04], ["Zr", 1.81, -1.77, -2.64], ["Zr", -1.81, 1.77, -2.65], ["Zr", 1.77, 1.81, 2.65], ["Zr", -1.77, -1.82, 2.65]]}}}, "notes": {"on all the methods": ["Charges from +1 to −1 were calculated, in a supercell of 60 atoms whose images lie 9.6 Å apart. There, at one mean-value k-point, away from Γ, VASP relaxed 38 defect structures with PBEsol, and then, with r²SCAN, the best at each charge that the defect held. A relaxation stops, often at its first step in the second functional, once it is predicted to gain under 4 meV more in the first or 8 meV in the second (16 after its first step), and that gain is counted. One that runs out of steps may have up to 50 meV left. The size correction (after Kumagai and Oba) uses a static permittivity of 18 to 76 by axis. Of the structures in PBEsol, 16 began from random distortions, at charges of +1 and −1, and eleven of these came to no usable end. Where PBEsol left other forms near the best there, the lowest few were relaxed in r²SCAN too. Next, one in PBEsol began from the best structure of a nearby charge. Last, at +1, six in PBEsol began with two of the host's O atoms joined, which led to a lower state at a charge of +1. That stage, with its finds carried to nearby charges, lowered the first supercell's own state by 1.05 eV at +1.", "The search didn't go past a charge of +1, at which two O are bonded to each other. Such a state can often take a further hole, so a higher charge may be stable.", "This La has no valence electron left to give once the defect's charge is −1, so at +1 the further holes are on the host's atoms.", "Only the nearest neighbours are listed, so longer bonds may be left out.", "Every value leaves out spin–orbit coupling, which in r²SCAN hardly changes the host's gap.", "The host was relaxed with its symmetry kept. On a coarser k-mesh that both codes took, VASP's gap with the supercell's PAW files differs from our DFT code's in HSE06 by +0.002 eV (+0.0%), and in DD-RSH-CAM by +0.007 eV (+0.1%).", "DD-RSH-CAM's share of exact exchange comes from the electronic permittivity in r²SCAN, and wasn't made self-consistent. Fitted to the screening in the random-phase approximation on r²SCAN's bands, its inverse range is 1.49 Å⁻¹.", "The search can still miss a lower structure. In 91 settled defects of a random sample, twelve further random starting structures at each charge that they held lowered the least energy at some Fermi level by over 0.1 eV in 11, in r²SCAN's first supercell. The median of those falls was 0.4 eV (17% of the gap), and the largest 1.9 eV. Counting unstable charges too, 27 of 424 states fell by over 0.1 eV. This record's values include no such further random structures.", "To scale any error here, 0.1 eV is 1.8% of this crystal's gap in HSE06. The tests and other runs of ours that the methods' notes cite mostly used earlier builds of the programs."], "on r²SCAN": ["Aligned by the mean electrostatic potential, HSE06's valence-band top lies 0.72 eV below r²SCAN's, and its conduction-band bottom 0.40 eV above r²SCAN's, whose gap is 4.59 eV with the supercell's settings. Unless it is said below, a deep level stays put while those edges move, so its depth changes by that edge's shift.", "With r²SCAN, VASP also relaxed the states that are stable or nearly so in a larger supercell, of 144 atoms whose images lie 12.7 Å apart, and corrected them likewise. That changed their energies by −0.05 eV at +1, −0.03 eV at 0 with the hole trapped and 0.00 eV at −1. The results include those changes, while the structures and the relaxation that follows a capture are the first cell's. Any other charge takes the change of the nearest one that was repeated without a trapped carrier. Counting from the valence-band top, the first cell alone gave (+1/−1) at 1.31 eV.", "The level (+1/−1) takes more than one electron at once (negative U), and there the charge 0 lies 0.41 eV higher with its hole self-trapped (and its self-interaction taken out).", "At a charge of −1, it has 8 O at 2.33 to 2.48 Å, where Zr had 8 O at 2.07 to 2.40 Å.", "The following capture's numbers are only for information, and aren't settled, since one of its two states is never stable. At a charge of 0 the defect can capture an electron from the conduction-band bottom, which frees 4.78 eV. The atoms then move, by 2.8 amu^½ Å in mass-weighted distance, and give 1.46 eV to phonons, so the emission peaks at 3.32 eV. Of that relaxation, 0.38 eV is the correction for the cell's size, mostly for the ions' polarisation beyond it. The motion and its forces are only those within the cell. By the forces that set off that motion, the phonons' mean energy is 56 meV, and so the Huang–Rhys factor is 26. That makes the band 0.67 eV wide at half its height in the cold, and 0.76 eV at 300 K. The two states' parabolas cross 1.9 eV up, which is the classical barrier to capture without light. Any error in HSE06's gap passes into these energies. This capture is at the level (0/−1), 0.93 eV above the valence-band top and 4.78 eV below the conduction-band bottom. That isn't among the levels above, since the state at a charge of 0 misses being stable by 0.41 eV where it comes nearest. In that state the hole traps itself. It is shared by two O, which close from 2.56 to 2.22 Å and hold 46% and 30% of its orbital.", "Where La has a partly filled d or f shell, its levels are less sure, since r²SCAN misplaces such a shell.", "With the Fermi level at the valence-band top, the formation energy is 2.76 eV at a charge of 0. By these runs that charge is never stable.", "O₂ is taken as no richer than at 1000 K and 1 bar, and all else is at 0 K. With the Fermi level less than 2.02 eV below the conduction-band bottom its energy is below zero, so it would form until it had pushed the Fermi level back.", "HSE06 often makes so wide a gap too narrow, by a few tenths of an eV or, in the widest, by over 2 eV, so levels may lie further from one edge or both than is given, and one just inside the true gap may be missed. The edges' error also passes into the formation energies of charged states, and of those with a shallow or localised carrier.", "The chemical potentials rest on energies at 0 K in r²SCAN, by our DFT code, of the elements, the host and any competing phases, each relaxed within its symmetry and searched for lower magnetic states in small cells. Those phases were picked from lists of known and predicted crystals by earlier calculations and learned potentials' estimates, so one may have been missed. Unmeasured cells that seem to be only the host with a little of the guest weren't counted."], "on HSE06": ["Our DFT code then relaxed the perfect cell and three of the defect's structures in HSE06, on the same lattice. The perfect cell's atoms moved by up to 0.02 Å, which gained 0.02 eV, and the defect's structures were given the same moves beforehand. The valence-band top and the gap of 5.71 eV are HSE06's by our DFT code for the crystal's own cell, whose atoms were relaxed likewise, but on a k-mesh and with its symmetry kept. That hardly changed the gap.", "At each structure's end our DFT code searched for a lower electronic state, with the net spin free. The atoms were held in that search, so it can miss a state that is lower only once they have moved. For the states that count it found none more than 0.03 eV lower.", "With r²SCAN, VASP also relaxed the states that are stable or nearly so in a larger supercell, of 144 atoms whose images lie 12.7 Å apart, and corrected them likewise. That changed their energies by −0.05 eV at +1, −0.03 eV at 0 and 0.00 eV at −1. HSE06 wasn't run in that cell, and its energies at those charges are given the same changes. Any other charge takes the change of the nearest one that was repeated without a trapped carrier. Where its own hole is spread and not trapped, that state takes the change of the one without it.", "As the Fermi level rises through the gap, the defect's charge goes from +1 to −1. (+1/−1) lies 1.48 eV above the valence-band top and 4.23 eV below the conduction-band bottom. It takes more than one electron at once (negative U), and there the charge 0 lies 0.66 eV higher.", "Counting from the valence-band top, the study from r²SCAN's energies, in the same gap, has (+1/−1) at 1.34 eV.", "At a charge of −1, it has 8 O at 2.33 to 2.49 Å, where Zr had 8 O at 2.07 to 2.41 Å.", "The defect's own relaxation in HSE06 gained 0.04 eV at +1, 0.04 eV at 0 and 0.01 eV at −1.", "Where La has a partly filled d or f shell, its levels are less sure, since its starting structures and spins come from semilocal functionals, and a hybrid too can misplace such a shell.", "HSE06 often makes so wide a gap too narrow, by a few tenths of an eV or, in the widest, by over 2 eV, so levels may lie further from one edge or both than is given, and one just inside the true gap may be missed."], "on DD-RSH-CAM": ["Our DFT code then relaxed the perfect cell and three of the defect's structures in DD-RSH-CAM, on the same lattice. The perfect cell's atoms moved by up to 0.03 Å, which gained 0.08 eV, and the defect's structures were given the same moves beforehand. The valence-band top and the gap of 6.64 eV are DD-RSH-CAM's by our DFT code for the crystal's own cell, whose atoms were relaxed likewise, but on a k-mesh and with its symmetry kept. That widened the gap by 0.03 eV. DD-RSH-CAM's share of exact exchange falls from 100% at short range to 20% at long range, which is the inverse of the crystal's electronic permittivity, and is half way between at 0.3 Å. Where a band edge is made of d levels whose shell isn't full, DD-RSH-CAM's gap can be far too wide: by 1 to 3 eV in the monoxides from MnO to NiO (Liu et al., 2020, J. Phys.: Condens. Matter 32, 015502). In our tests it is 0.7 eV too wide in TiO₂, whose shell is empty, and in LiCoO₂, whose cobalt has no moment, it is 6.5 eV where HSE06 gives 4.2.", "At each structure's end our DFT code searched for a lower electronic state, with the net spin free. The atoms were held in that search, so it can miss a state that is lower only once they have moved. For the states that count it found none more than 0.03 eV lower.", "With r²SCAN, VASP also relaxed the states that are stable or nearly so in a larger supercell, of 144 atoms whose images lie 12.7 Å apart, and corrected them likewise. That changed their energies by −0.05 eV at +1, −0.03 eV at 0 and 0.00 eV at −1. DD-RSH-CAM wasn't run in that cell, and its energies at those charges are given the same changes. Any other charge takes the change of the nearest one that was repeated without a trapped carrier. Where its own hole is spread and not trapped, that state takes the change of the one without it.", "As the Fermi level rises through the gap, the defect's charge goes from +1 to −1. (+1/−1) lies 2.12 eV above the valence-band top and 4.52 eV below the conduction-band bottom. It takes more than one electron at once (negative U), and there the charge 0 lies 0.54 eV higher.", "Counting from the valence-band top, the study from r²SCAN's energies, in HSE06's gap of 5.7 eV, has (+1/−1) at 1.34 eV. That puts (+1/−1) 4.37 eV below HSE06's conduction-band bottom.", "At a charge of −1, it has 8 O at 2.33 to 2.49 Å, where Zr had 8 O at 2.06 to 2.42 Å. At a charge of +1, it has 8 O at 2.32 to 2.52 Å, where Zr had 8 O at 2.06 to 2.42 Å, and one O atom has moved 1.1 Å towards the defect's site, and two O have formed a bond of 1.41 Å.", "The defect's own relaxation in DD-RSH-CAM gained 0.09 eV at +1, 0.15 eV at 0 and 0.02 eV at −1.", "Where La has a partly filled d or f shell, its levels are less sure, since its starting structures and spins come from semilocal functionals, and a hybrid too can misplace such a shell."]}, "run_times": ["HSE06 single point, with a search for lower states, in our DFT code (60 atoms): 186 s on 8 vCPUs (AMD EPYC).", "HSE06 relaxation, with a search for lower states, in our DFT code, 4 runs (60 atoms): 112 to 740 s each on 8 vCPUs (AMD EPYC, Intel Xeon).", "HSE06 band edges of the host in our DFT code (6 atoms): 7 s on 16 vCPUs (AMD EPYC).", "HSE06 relaxation of the host's own cell in our DFT code (6 atoms): 18 s on 8 vCPUs (AMD EPYC).", "HSE06 band edges of the host in our DFT code (6 atoms): 16 s on 8 vCPUs (AMD EPYC).", "DD-RSH-CAM single point, with a search for lower states, in our DFT code (60 atoms): 276 s on 8 vCPUs (AMD EPYC).", "DD-RSH-CAM relaxation, with a search for lower states, in our DFT code, 5 runs (60 atoms): 160 to 2,502 s each on 8 vCPUs (AMD EPYC, Intel Xeon).", "DD-RSH-CAM band edges of the host in our DFT code (6 atoms): 8 s on 16 vCPUs (AMD EPYC).", "DD-RSH-CAM relaxation of the host's own cell in our DFT code (6 atoms): 31 s on 8 vCPUs (Intel Xeon).", "DD-RSH-CAM band edges of the host in our DFT code (6 atoms): 13 s on 8 vCPUs (AMD EPYC).", "HSE06 single point of a reference in our DFT code, 2 runs (2 to 4 atoms): 41 to 67 s each on 8 vCPUs (AMD EPYC).", "r²SCAN single point, with a search for lower states, in our DFT code, 3 runs (60 atoms): 40 to 57 s each on 8 vCPUs (AMD EPYC, Intel Xeon).", "r²SCAN single point of a reference in our DFT code, 2 runs (2 to 4 atoms): 5 to 8 s each on 8 vCPUs (AMD EPYC)."]}